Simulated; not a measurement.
{"formula": "AlTaO4", "space_group": "C2/m", "property": "vacancy", "of": {"defect": "O vacancy", "site": ["O", "4i", 0.3585, 0, 0.2974], "charge": 0}, "method": {"name": "r²SCAN supercell, relaxed in a fixed cell", "program": "dft", "known_error": "In 25 pure metals the vacancy's energy was 0.3 eV from the measured one on average and up to 1.1 eV off, and O's in twelve oxides 0.8 eV and up to 1.9; no alloy or metallic compound was checked, and of magnetic compounds only two oxides, whose O vacancies were 0.3 and 0.9 eV too high."}, "notes": ["It is in a supercell of 108 atoms that repeats every 11.3 Å.", "In the compound the chemical potential of O is at most its element's, and wherever it is lower, the vacancy costs less by as much.", "Only the neutral defect was calculated, though in a crystal with a gap a charged one may cost less.", "An element's sites are numbered in the order in which the structure lists them.", "The values leave out spin–orbit coupling.", "The remaining notes are on the crystal's structure and ground state.", "A real form can lie above another if it is made at high pressure or temperature. DFT can also misrank two forms, as r²SCAN puts rutile above anatase, and hcp Co above bcc.", "In a wide-gap oxide of Ti, V, Nb, Ta, Mo or W, the gap in r²SCAN is typically 0 to 15% below the measured edge of absorption, by our tests."], "values": {"formation_energy_with_its_atom_put_in_its_element_eV": 6.44, "the_same_with_no_atom_moved_eV": 6.59, "element_as": "O₂ molecules", "change_of_net_moment_muB": 0.0}, "structure": {"cell": {"a": 12.131, "b": 3.779, "c": 6.457, "beta": 107.69}, "sites": [["Al", "4i", 0.2009, 0, 0.3208], ["Ta", "4i", 0.1057, 0, 0.7334], ["O", "4i", 0.0576, 0, 0.3646], ["O", "4i", 0.1413, 0, 0.026], ["O", "4i", 0.2623, 0, 0.642], ["O", "4i", 0.3585, 0, 0.2974]], "relaxed_in": "r²SCAN", "starting_structure": "a measured one from the Crystallography Open Database"}, "ground_state": {"method": "r²SCAN", "program": "dft", "energy_above_hull_meV_per_atom": 7, "magnetic_order": "none"}, "notes_on_the_results": {"notes": ["Of the sites that DFT relaxed, the cheapest is O4.", "Relaxing moves the nearest atoms: 2 Ta by 0.08 Å inwards on average; 1 Al by 0.01 Å outwards.", "The crystal's gap in r²SCAN is 4.67 eV, and the vacancy leaves 2.0 electrons in it, about 2.5 eV above the valence band.", "A learned potential (PET-OMat) gave DFT its first guesses, and found no other low minimum by pushing the atoms around this vacancy. Also relaxed: O1, 0.34 eV higher (its largest move is O's 0.14 Å and its highest filled level lies about 2.6 eV above the valence band); O3, 0.59 eV higher (its largest move is O's 0.07 Å and its highest filled level lies about 3.0 eV above the valence band); O2, 0.67 eV higher (its largest move is Al's 0.35 Å, its shortest new contact is Al–Ta at 3.10 Å and its highest filled level lies about 2.4 eV above the valence band).", "The remaining notes are on the crystal's structure and ground state.", "The crystal lies 7 meV per atom above another structure of this formula, a measured one (COD 9004254) in space group Pbcn."]}, "run_times": {"this_property": ["The learned potential PET-OMat, relaxations of a supercell with a vacancy (107 atoms, 4 defect positions): 1.8 min on 16 vCPUs (Intel Xeon).", "r²SCAN relaxation in a fixed cell, 6 runs (6 k-points): from 51 s (107 atoms, 6 steps) to 97 s (107 atoms, 12 steps) on 16 vCPUs (AMD EPYC), summing to 6.8 min.", "r²SCAN single point, 15 runs (107 atoms): from 29 s (6 k-points) to 75 s (6 k-points, spin-polarised) on 16 vCPUs (AMD EPYC), summing to 11 min.", "r²SCAN single point, 2 runs (12 atoms): 7 s (144 k-points) and 8 s (54 k-points) on 4 vCPUs (AMD EPYC).", "Together these used 5.2 vCPU-hours.", "Its runs, timed or not, include those on the perfect crystal, but not any shared ones behind its element's energy."]}}